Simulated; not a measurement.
{"formula": "CoBiAs", "space_group": "P2_1/c", "property": "optical response and colour of a metal", "method": {"name": "r²SCAN", "program": "dft", "known_error": "In our tests on 21 metals, its reflectance near 633 nm missed the measured one by 4 percentage points in the median, but by 19 to 28 in copper, TiN and AuAl₂, and in an earlier test by 38 in VN."}, "notes": ["The spectrum is that of independent particles, without local fields or spin–orbit coupling. The free electrons' damping isn't calculated, but taken as 0.1 eV. The transitions between bands are smeared by 0.1 eV, and their lifetimes, which would smooth peaks and dips, are left out.", "A reflectance is a flat surface's at normal incidence, and the colour is that of its mirror reflection in daylight. They and ε are means over polarisations. The film is free-standing and has that mean ε, and the sunlight is AM1.5G. The sphere is far smaller than the wavelength, and a value for a range is a mean over photon energy.", "The remaining notes are on the crystal's structure and ground state.", "r²SCAN puts the magnetic metals Cr, Fe and Co too low in energy beside many of their compounds, so one that has been made can seem unstable, most of all where that element is among its competing phases."], "values": {"unscreened_plasma_energy_of_free_electrons_eV": null, "polarisation_of_plasmon_and_onset": "none, as they are those of the mean ε", "lowest_plasmon_eV": null, "interband_onset_eV": null, "reflectance_percent": {"450 nm": 60, "550 nm": 58, "633 nm": 57, "650 nm": 57}, "permittivity_at_633_nm": {"ε1": 17, "ε2": 33}, "interband_ε2": {"0.5 eV": 15, "0.75 eV": 25, "1 eV": 27, "1.25 eV": 27, "1.5 eV": 29, "2 eV": 33, "3 eV": 29, "5 eV": 9.4}, "colour_CIELAB": {"L*": 81, "a*": 0, "b*": -2, "C*": 2}, "sunlight_absorbed_by_an_opaque_piece_percent": 43, "daylight_through_a_10_nm_film_percent": 12, "width_of_hyperbolic_range_eV": 0.0, "absorption_of_a_small_sphere_in_water_um2_per_um3": {"400 to 700 nm": 7.2, "700 to 1350 nm": 2.3}, "mean_interband_ε2_from_800_to_2500_nm": 26}, "structure": {"cell": {"a": 6.342, "b": 6.241, "c": 6.354, "beta": 115.8}, "sites": [["Co", "4e", 0.2008, 0.0179, 0.2033], ["Bi", "4e", 0.3474, 0.6332, 0.1383], ["As", "4e", 0.144, 0.1462, 0.839]], "relaxed_in": "r²SCAN", "starting_structure": "a calculated one from the Alexandria database"}, "ground_state": {"method": "r²SCAN", "program": "dft", "energy_above_hull_meV_per_atom": 84, "magnetic_order": "none"}, "notes_on_the_results": {"notes": ["In this method it is a semimetal, whose few free carriers depend on how the Fermi level is smeared. Their plasma energy comes out about 1.4 eV (1.7 at 28° from c, 1.6 along b and 0.8 at 54° from a), which is too rough to count as a value, and the plasmon gets none either.", "Up to 8 eV, the mean ε₂ of the transitions between bands has a local peak of 33 at 2.0 eV. It is already over 1 at 0.3 eV, the lowest energy that is looked at, so no onset is given.", "At 633 nm, depending on the polarisation, the reflectance runs from 55 to 59%, a contrast of 4 points.", "The absorption of a small sphere of it in water has no strong, clear peak between 0.5 and 5 eV, but rises to 54 μm² per μm³ by 5 eV. The sphere's plasmon needs ε₁ near −3.5 and a small ε₂.", "From 2.72 eV to 2.93 eV, ε₁ is negative for one polarisation and positive for another. But to count as hyperbolic it has to be larger in size than ε₂ in both, and no such range is 0.05 eV wide. Within that stretch it comes nearest at 2.85 eV, where ε is −2.2 + 29i along b and 2.7 + 35i along c."]}, "run_times": {"this_property": ["r²SCAN single point with independent-particle optics (12 atoms, 256 k-points, 64-point k-mesh for the optics, 182 bands, k·p interpolation between the k-points): 42 s on 16 vCPUs (AMD EPYC)."]}}